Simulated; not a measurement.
{"formula": "Sr2CaCu2O4Cl2", "space_group": "I4/mmm", "property": "a calculation that gave no result", "of": {"calculation": "magnetocrystalline anisotropy", "settings": {"functional": "r2SCAN", "self-consistent": false}}, "method": {"name": "magnetocrystalline anisotropy, for the crystal as relaxed in r²SCAN+U (U = 3 eV on Cu)", "program": "dft"}, "notes": ["The remaining notes are on the crystal's structure and ground state.", "In our tests on ten oxides and oxychlorides of divalent Cu, the gap in r²SCAN with a U missed measured ones by 0.4 eV on average, and was from 1.0 too narrow to 0.4 too wide.", "r²SCAN+U can choose the wrong magnetic order, or give one to a crystal that really has none."], "structure": {"cell": {"a": 3.911, "c": 22.22}, "sites": [["Sr", "4e", 0, 0, 0.1468], ["Ca", "2a", 0, 0, 0], ["Cu", "4e", 0, 0, 0.4326], ["O", "8g", 0, 0.5, 0.0703], ["Cl", "4e", 0, 0, 0.2993]], "relaxed_in": "r²SCAN+U (U = 3 eV on Cu)", "starting_structure": "a calculated one from the Open Quantum Materials Database"}, "ground_state": {"method": "r²SCAN+U", "program": "dft", "energy_above_hull_meV_per_atom": 7, "magnetic_order": "antiferromagnetic"}, "notes_on_the_results": {"notes": ["The anisotropy is not settled, since the spins' response to spin–orbit coupling could not be solved in second variation. Self-consistent runs, which don't need that response, weren't made."]}, "run_times": {"this_calculation": ["r²SCAN single point with force-theorem magnetic anisotropy, stopped by an error (22 atoms, 32 k-points, spin-polarised): 22 s on 16 vCPUs (AMD EPYC).", "r²SCAN single point (22 atoms, 32 k-points, spin-polarised): 2.0 min on 4 vCPUs (Intel Xeon).", "r²SCAN single point (22 atoms, 60 k-points, spin-polarised): 30 s on 16 vCPUs (Intel Xeon).", "pymatgen, Ewald sums of magnetic dipoles: 1 s on 4 vCPUs (AMD EPYC).", "Together these used 22 vCPU-minutes."]}}